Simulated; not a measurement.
{"formula": "Y2Pt4Ga5", "space_group": "Fmmm", "property": "electric field gradients and quadrupole couplings", "method": {"name": "r²SCAN", "program": "dft", "known_error": "These runs use's own PAW data, which differ from the ground state's."}, "notes": ["The gradients are for atoms at rest. Vzz is the tensor's principal value of largest size. A coupling is the size of eQVzz/h, for the isotope's tabulated quadrupole moment Q (Stone, IAEA, INDC(NDS)-0833, 2021). A site's number counts its element's sites in the structure's order.", "Spin–orbit coupling is left out, which can move the gradients at and beside Pt. In our tests it moved some heavy elements' by next to nothing, and Bi's in Bi₂Se₃ by over half.", "We haven't compared a gradient at Pt with measurement, so the known error doesn't cover it."], "caution": "Some of these results are doubtful; see the notes after them.", "structure": {"cell": {"a": 5.367, "b": 9.152, "c": 16.286}, "sites": [["Y", "8i", 0, 0, 0.3727], ["Pt", "16m", 0, 0.158, 0.1309], ["Ga", "4a", 0, 0, 0], ["Ga", "8e", 0.25, 0.25, 0], ["Ga", "8f", 0.25, 0.25, 0.25]], "relaxed_in": "r²SCAN", "starting_structure": "a guess, made by putting other elements into a known structure and scaling its cell"}, "values": {"sites": {"Y": {"Vzz_1e21_V_per_m2": 13.1, "asymmetry": 0.25}, "Pt": {"Vzz_1e21_V_per_m2": -8.37, "asymmetry": 0.17, "Vzz_axis": "at 53° to its shortest bond (to Ga)"}, "Ga1": {"Vzz_1e21_V_per_m2": -9.01, "asymmetry": 0.38, "isotope": "69Ga", "quadrupole_coupling_size_MHz": 37.3, "highest_NQR_line_MHz": 19.1}, "Ga2": {"Vzz_1e21_V_per_m2": -5.68, "asymmetry": 0.26, "isotope": "69Ga", "quadrupole_coupling_size_MHz": 23.5, "highest_NQR_line_MHz": 11.9}, "Ga3": {"Vzz_1e21_V_per_m2": -10.7, "asymmetry": 0.68, "isotope": "69Ga", "quadrupole_coupling_size_MHz": 44.1, "highest_NQR_line_MHz": 23.7}}}, "ground_state": {"method": "r²SCAN", "program": "dft", "energy_above_hull_meV_per_atom": 73, "magnetic_order": "none"}, "notes_on_the_results": {"notes": ["By Löwdin's projections in the DFT code, Pt's d orbitals hold 9.02 electrons, and dxy + dx²−y² − (dxz + dyz)/2 − dz² is −0.02, with z along the axis of Vzz. These counts move charge from anions to cations, so they compare only between sites with like neighbours, and to about 0.03 electron. A positive imbalance makes Vzz more positive, but uneven p orbitals, which aren't counted, often outweigh it.", "The gradient at Pt is what is left of large parts that cancel.", "At Y, Ga1, Ga2 and Ga3, a coarser mesh of k-points may change the gradient by up to a quarter, or by 0.04 × 10²¹ V/m² where it is small."]}, "run_times": {"this_property": ["r²SCAN single point with electric field gradients (11 atoms, 1,029 k-points): 92 s on 4 vCPUs (Intel Xeon).", "r²SCAN single point with electric field gradients on a coarser k-mesh as a check (11 atoms, 448 k-points): 47 s on 4 vCPUs (Intel Xeon).", "r²SCAN single point (11 atoms, 448 k-points): 38 s on 4 vCPUs (AMD EPYC).", "Together these used 12 vCPU-minutes."]}}